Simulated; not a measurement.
{"formula": "LaAg2Zn10", "space_group": "Fmmm", "property": "electric field gradients and quadrupole couplings", "method": {"name": "r²SCAN", "program": "dft", "known_error": "In our tests on 74 crystals, 83 quadrupole couplings of various elements lay typically 10% from the measured ones, and within 25% four times in five, though small ones can be far off."}, "notes": ["The gradients are for atoms at rest. Vzz is the tensor's principal value of largest size. A coupling is the size of eQVzz/h, for the isotope's tabulated quadrupole moment Q (Stone, IAEA, INDC(NDS)-0833, 2021). A site's number counts its element's sites in the structure's order."], "caution": "Some of these results are doubtful; see the notes after them.", "values": {"sites": {"La": {"Vzz_1e21_V_per_m2": 6.9, "asymmetry": 0.72, "Vzz_axis": "along a", "isotope": "139La", "quadrupole_coupling_size_MHz": 34.4, "highest_NQR_line_MHz": 6.95}, "Ag": {"Vzz_1e21_V_per_m2": -3.4, "asymmetry": 0.76}, "Zn1": {"Vzz_1e21_V_per_m2": -1.65, "asymmetry": 0.01, "isotope": "67Zn", "quadrupole_coupling_size_MHz": 4.86, "highest_NQR_line_MHz": 1.46}, "Zn2": {"Vzz_1e21_V_per_m2": -1.68, "asymmetry": 0.92, "isotope": "67Zn", "quadrupole_coupling_size_MHz": 4.96, "highest_NQR_line_MHz": 1.33}, "Zn3": {"Vzz_1e21_V_per_m2": 3.57, "asymmetry": 0.91, "isotope": "67Zn", "quadrupole_coupling_size_MHz": 10.5, "highest_NQR_line_MHz": 2.83}}}, "structure": {"cell": {"a": 5.242, "b": 12.776, "c": 12.834}, "sites": [["La", "4a", 0, 0, 0], ["Ag", "8e", 0.25, 0.25, 0], ["Zn", "8d", 0.25, 0, 0.25], ["Zn", "16m", 0, 0.1108, 0.3846], ["Zn", "16m", 0, 0.1774, 0.1805]], "relaxed_in": "r²SCAN", "starting_structure": "a calculated one from the Alexandria database"}, "ground_state": {"method": "r²SCAN", "program": "dft", "energy_above_hull_meV_per_atom": 72, "magnetic_order": "none"}, "notes_on_the_results": {"notes": ["At Ag, Zn1, Zn2 and Zn3, a coarser mesh of k-points may change the gradient by up to a quarter, or by 0.04 × 10²¹ V/m² where it is small.", "Where the asymmetry is near 1, Vzz's sign and axis say little."]}, "run_times": {"this_property": ["r²SCAN single point with electric field gradients, 2 runs (13 atoms): 10 s (500 k-points) and 21 s (864 k-points) on 16 vCPUs."]}}